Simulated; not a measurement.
{"formula": "KF", "space_group": "Fm-3m", "property": "the optical frequencies, with the atoms that move in each", "method": {"name": "lattice dynamics at Γ, starting from the crystal as relaxed in rVV10", "program": "VASP 6.6.1", "run_in": "rVV10", "as_run": ["VASP calculated the vibrations at Γ from displacements in rVV10, for the relaxed crystal."], "in_general": "The harmonic frequencies at the zone centre of the primitive cell are calculated in the ground state's own method and magnetic order, for a metal or an insulator. They leave out the longitudinal shift, anharmonicity and the rest of the zone, so they can't show that a crystal is stable. Against 15 or more crystals' measurements, r²SCAN's and HSE06's highest frequency was typically 2 or 3% off, more if soft. Our DFT code gives the force constants, or VASP the forces on displaced atoms, from which our own scripts take them. The scripts impose the crystal's symmetry and the acoustic sum rule, and find the modes."}, "notes": ["VASP calculated the vibrations at Γ from displacements in rVV10, for the relaxed crystal."], "values": {"lowest_optical_vibration_at_Γ_in_cm⁻¹": 200, "highest_vibration_at_Γ_without_the_longitudinal_shift_in_cm⁻¹": 200}, "structure": {"cell": {"a": 5.312}, "sites": [["K", "4a", 0, 0, 0], ["F", "4b", 0.5, 0.5, 0.5]], "relaxed_in": "rVV10", "starting_structure": "a measured one from the Crystallography Open Database"}, "notes_on_the_results": {"notes": ["Optical vibrations at Γ in cm⁻¹: 200 (×3). Its kinetic energy is 67% F and 33% K. In a polar crystal these are the transverse frequencies.", "Each element's frequency in cm⁻¹, if one of its atoms moved in every primitive cell, all in step, with the other atoms held, as a root mean square over sites and directions: K 114 and F 164. That leaves out the forces between an atom and its own copies, the nearest 3.8 Å away, so an atom that moved alone could be far faster. The root mean square of all the frequencies at Γ, with the three acoustic ones as zero, is 141 cm⁻¹."]}, "run_times": {"this_calculation": ["VASP, rVV10 forces in one displaced cell for Γ phonons, 2 runs (2 atoms, 6×6×6 k-mesh): 19 to 21 s each on 16 vCPUs."]}}